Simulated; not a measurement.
{"formula": "Ba2Sr2Bi2O", "space_group": "I4/mmm", "property": "lattice thermal conductivity", "of": {"temperature_K": 600}, "method": {"name": "the phonons' Boltzmann equation with three-phonon, four-phonon and isotope scattering, and wave-like tunnelling between branches, on forces from r²SCAN+rVV10", "program": "The DFT code, phono3py 4.13 and FourPhonon 1.3, with our own scripts for the force constants", "known_error": "In our tests near 300 K, some in PBEsol, crystals that were too anharmonic for this method or had imaginary modes came out at 0.3 to 4 times the measured value."}, "notes": ["The crystal is taken as perfectly ordered, and any mixing of its elements on one kind of site, as in a solid solution, would usually lower the conductivity, and greatly if their masses differ widely.", "Wavevectors q are in the reciprocal axes of the conventional cell.", "The vibrations are calculated without spin–orbit coupling, which can shift them with such heavy atoms.", "The remaining notes are on the crystal's structure and ground state.", "The ground state's two gaps alone don't show whether spin–orbit coupling has inverted the bands.", "Without spin–orbit coupling, the gap in r²SCAN+rVV10 of a compound of Pb, Bi or Po can be far wider than the real one, as it is in PbTe and Bi₂Te₃.", "With spin–orbit coupling a gap in r²SCAN+rVV10 is usually too narrow, unless the bands are inverted, so it needn't be nearer the real one than the gap without."], "caution": "Some of these results are doubtful; see the notes after them.", "values": {"conductivity_W_per_m_K": null}, "structure": {"cell": {"a": 5.103, "c": 18.11}, "sites": [["Ba", "4e", 0, 0, 0.1662], ["Sr", "4c", 0, 0.5, 0], ["Bi", "4e", 0, 0, 0.3664], ["O", "2a", 0, 0, 0]], "relaxed_in": "r²SCAN+rVV10", "starting_structure": "a calculated one, made by putting other elements into a structure from the Materials Project or the Crystallography Open Database and relaxing it with the learned potential PET-OMat"}, "ground_state": {"method": "r²SCAN+rVV10", "program": "dft", "energy_above_hull_meV_per_atom": 0, "magnetic_order": "none"}, "notes_on_the_results": {"notes": ["The conductivity isn't settled, since at 600 K the calculated widths of its phonons are on average 25.3% of their frequencies, counting none as over 100%, and we trust this perturbation theory only up to 8%. Without four-phonon scattering, whose calculated rates are unsure once they are so high, the mean width would be 6.6%. The fitted force constants give no imaginary phonon.", "The solution itself came to 0.60 W/(m K), as a mean over directions. That and the figures below may be far off, and count as no values. In our tests, crystals that were too anharmonic mostly came out at 0.4 to 0.9 times their measured conductivities, but CuI at 4 times. The force constants were fitted to the forces in 98 randomly displaced supercells, with Born charges found by perturbation theory with r²SCAN.", "By direction, the solution came to 0.72 W/(m K) in the plane of a and b, and 0.36 along c.", "The heat capacity is 1.22 MJ/(m³ K). In displacements as large as classical thermal motion's, the cubic forces are 24% of the harmonic ones. The strongest bonds set that figure, which says little of a loosely held atom. Over all the modes, most of which carry little heat, the phonons' widths are on average 25.3% of their frequencies, and would be 6.6% without four-phonon scattering. Four-phonon collisions make 32% of the scattering of those that carry the heat.", "Half of the heat is carried by phonons below 53 cm⁻¹, and nine tenths below 151, in a spectrum that reaches 344. Half is carried by free paths of over 3.1 nm, in modes that hold 2.6% of the heat capacity. Half is carried by phonons that are faster than 1.7 km/s, and half by those that live longer than 3.0 ps. These medians follow whichever modes still carry the heat, so more scattering can raise them.", "By frequency, in steps of 50 cm⁻¹ from zero, the shares of the heat are 48, 28, 15, 3, 0 and 3%, with 3% above 300. By branch, counted from the lowest at each wavevector, the first 6 carry 17, 23, 10, 5, 4 and 4%, and the other 15 together 37%.", "These are the 8 modes with the largest shares of the heat on this mesh of 1,350 wavevectors, each with its number of equivalent wavevectors, its frequency, speed and lifetime, and their joint share: branch 2 at q = (1/15, 0, 1/3), ×8, 15 cm⁻¹, 2.1 km/s, 23 ps, 4.2%; branch 1 at q = (0, 0, 1/3), ×2, 10 cm⁻¹, 1.6 km/s, 89 ps, 3.2%; branch 2 at q = (0, 0, 1/3), ×2, 10 cm⁻¹, 1.6 km/s, 89 ps, 3.2%; branch 2 at q = (1/15, 0, 0), ×4, 11 cm⁻¹, 2.5 km/s, 28 ps, 3.0%; branch 3 at q = (1/15, 0, 0), ×4, 15 cm⁻¹, 3.5 km/s, 12 ps, 2.5%; branch 2 at q = (2/15, 1/15, 0), ×8, 21 cm⁻¹, 2.2 km/s, 10 ps, 1.4%; branch 2 at q = (2/15, 0, 1/3), ×8, 24 cm⁻¹, 2.2 km/s, 9.7 ps, 1.3%; branch 1 at q = (1/15, 0, 1/3), ×8, 15 cm⁻¹, 2.0 km/s, 8.2 ps, 1.3%. The modes nearest Γ also stand for the longer waves that the mesh misses, so their shares, and those of the lowest frequencies, depend on the mesh. The four-phonon rates are sampled at random, so the lifetime and share of a mode that is scattered mostly that way can be far off.", "It would be 107% higher without four-phonon scattering, the same with one isotope of each element, and 1% lower by relaxation times, which treat every collision as resisting the flow. The rise without four-phonon scattering is more than those collisions' share suggests, partly since it rests on modes with little other scattering, which are sampled coarsely. Tunnelling between modes gives 23% of it, or 0.14 W/(m K), which is left out of the shares of the heat above. Our own correction for the longest sound waves, which phono3py's mesh samples poorly, gives 7% of the conductivity. In grains of 100 nm, whose walls scatter every phonon, it is 0.53 W/(m K), or 88% as much. That includes 0.14 W/(m K) of tunnelling, which was calculated again with the walls' scattering added to the modes' widths. Of the heat in those grains, tunnelling aside, half is carried below 60 cm⁻¹ and nine tenths below 163, and the lowest three branches carry 43%. With tunnelling, the conductivity within such a grain is 0.66 W/(m K) along a, 0.66 along b and 0.28 along c. Tunnelling isn't calculated again for the mean values without four-phonon scattering and with one isotope of each element, but is held at 0.14 W/(m K).", "By the fitted force constants, the lowest optical mode at Γ is 48 cm⁻¹, moving the atoms mostly along c, with 60% of its kinetic energy on Ba, 20% on O and 14% on Bi; and the lowest mode of the waves that double the cell, at the zone-boundary point q = (0, 0, 1), is 23 cm⁻¹, moving the atoms mostly perpendicular to c, with 54% of its kinetic energy on Bi, 22% on Ba and 22% on Sr. Under 40 cm⁻¹ the fit can be off by tens of cm⁻¹, and can hide a weak instability. A mode can be low because its atoms are heavy, so these shares needn't show which atom is held most loosely.", "At 600 K its phonons are strongly damped. Heat then also shifts their frequencies, which is left out, and can change the value by a third or more.", "A separate calculation of its harmonic spectrum, by frozen waves, found no imaginary mode at its own wavevectors."]}, "run_times": {"this_property": ["Drawing of randomly displaced supercells: 1 s on 4 vCPUs (Intel Xeon).", "r²SCAN+rVV10 single point, 86 runs: from 10 s (28 atoms, 2×2×2 k-mesh) to 22 s (35 atoms, 2×2×2 k-mesh) on 16 vCPUs (AMD EPYC), summing to 21 min.", "r²SCAN+rVV10 single point, 16 runs (21 atoms, 12 k-points): 23 to 33 s each on 4 vCPUs (AMD EPYC), summing to 7.3 min.", "r²SCAN DFPT permittivity and Born charges with their ground state (7 atoms, 200 k-points, further k-points of its own for the field's response): 29 s on 16 vCPUs (AMD EPYC).", "phono3py and FourPhonon, phonon Boltzmann transport with three-phonon scattering and randomly sampled four-phonon processes, after a fit of force constants to given forces (7 atoms, 1,350 three-phonon q-points): 2.7 min on 16 vCPUs (Intel Xeon).", "Together these used 6.9 vCPU-hours."]}}